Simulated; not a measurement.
{"material": "amorphous Si₈₆B₁₄ oxynitride with 79% N", "nominal_atomic_percent": {"B": 5.87, "N": 45.86, "O": 12.19, "Si": 36.08}, "how_its_cells_were_made": "The learned potential PET-MAD-S 1.6 cooled 6 melts of about 99 atoms (starting temperature 4000 to 4200 K) at 110 to 120 K/ps, with its pressure corrected to DFT's, to 45% of their starting temperature, and then to 300 K in a few ps. VASP, in r²SCAN+rVV10 without spin, then relaxed each glass's atoms and volume at 0 K. Springs kept the hot anions from pairing. So fast a quench leaves more disorder than a real glass has, and the composition may really crystallise or unmix.", "cell": "Number 4 of 6. One cell's values scatter about the glass's.", "atoms_in_the_cell": {"B": 6, "N": 46, "O": 12, "Si": 36}, "structure": {"method": "A learned potential's quench, last relaxed in r²SCAN+rVV10 by our DFT code.", "cubic_cell_side_angstrom": 10.387, "positions_angstrom": {"B": [[2.63, 7.58, 9.66], [5.71, 0.91, 8.55], [8.63, 9.18, 8.52], [4.7, 7.44, 8.12], [10.15, 0.88, 8.33], [6.19, 8.15, 2.69]], "N": [[8.72, 3.74, 6.97], [5.04, 5.97, 4.8], [0.0, 1.59, 1.92], [0.63, 5.31, 3.65], [1.28, 8.26, 9.84], [3.58, 7.73, 0.61], [5.47, 8.53, 3.93], [3.29, 5.94, 2.55], [8.71, 3.05, 0.11], [1.08, 4.07, 6.2], [4.52, 10.25, 2.01], [7.74, 2.39, 3.31], [9.91, 9.88, 8.6], [10.1, 1.37, 7.0], [5.77, 2.35, 0.83], [0.29, 1.57, 9.51], [2.46, 1.65, 3.32], [0.91, 10.05, 4.98], [10.23, 5.08, 8.85], [6.55, 4.38, 9.98], [9.77, 6.16, 6.12], [2.82, 1.7, 0.57], [2.92, 1.76, 6.05], [8.31, 5.13, 3.89], [2.31, 0.22, 8.59], [7.77, 8.74, 9.53], [1.86, 7.08, 4.89], [9.6, 9.09, 1.53], [8.64, 0.13, 4.15], [1.87, 9.79, 1.64], [5.53, 7.82, 6.98], [5.83, 4.49, 2.52], [7.72, 6.19, 8.05], [2.3, 3.25, 8.49], [4.94, 0.35, 9.69], [9.21, 5.53, 1.23], [6.06, 4.2, 7.25], [5.0, 0.31, 7.39], [10.13, 2.16, 4.73], [5.46, 0.85, 4.57], [3.6, 8.22, 8.57], [2.43, 6.04, 9.72], [3.37, 9.84, 5.01], [7.32, 7.25, 5.5], [6.78, 1.9, 8.56], [7.25, 8.97, 2.16]], "O": [[8.24, 0.64, 0.48], [0.93, 4.0, 0.33], [3.66, 4.31, 6.19], [5.81, 6.95, 2.21], [8.26, 8.9, 7.19], [1.45, 8.53, 7.08], [6.09, 3.59, 4.86], [7.39, 1.69, 6.05], [4.1, 4.62, 0.56], [1.15, 7.33, 2.04], [5.07, 6.3, 8.79], [9.27, 7.69, 3.84]], "Si": [[4.33, 0.74, 5.94], [9.15, 5.35, 7.56], [0.76, 8.58, 1.07], [0.82, 5.61, 5.38], [1.78, 1.18, 1.91], [8.63, 6.55, 4.87], [4.92, 5.84, 3.08], [9.72, 4.48, 0.06], [3.34, 6.03, 0.77], [7.12, 1.26, 4.51], [9.93, 0.56, 5.45], [2.54, 3.29, 6.76], [8.75, 9.01, 3.03], [3.39, 9.14, 1.42], [2.01, 1.76, 9.4], [5.67, 7.47, 5.29], [8.11, 9.35, 0.63], [7.23, 2.89, 7.16], [7.08, 2.71, 10.07], [3.89, 9.93, 8.55], [1.87, 8.71, 5.53], [9.36, 1.77, 3.27], [1.5, 4.67, 9.31], [7.27, 7.62, 7.18], [1.11, 9.29, 8.52], [6.33, 5.29, 8.59], [9.58, 5.3, 2.76], [7.05, 3.96, 3.58], [4.52, 1.19, 0.74], [1.84, 6.49, 3.23], [5.2, 4.57, 5.82], [9.56, 1.62, 0.4], [4.67, 9.99, 3.72], [10.08, 2.97, 6.26], [5.53, 4.04, 0.93], [2.17, 0.89, 4.71]]}}, "density": {"method": "The volume that VASP's r²SCAN+rVV10 gave after the learned potential's quench.", "known_error": "It was 4% from the measured density (root mean square) in 45 oxide glasses and dense films.", "g_per_cm3": 2.83}, "thermal_conductivity": {"method": "Calculated by the harmonic theory of Allen and Feldman, in r²SCAN+rVV10 without spin, by our plane-wave PAW DFT code. That relaxed the cell's atoms again at its volume, to 0.003 eV/Å, and found its force constants by perturbation theory, at 500 eV and Γ. They were interpolated to 4×4×4 wavevectors, with the long-ranged forces of the Born charges. A mode's diffusivity sums its couplings to the others by the heat flux, and we gave that sum's delta function a Gaussian's standard deviation of 1.9 meV, which is four spacings of the lower half of the modes. The modes have Bose–Einstein statistics, and the structure is frozen at every temperature. Anharmonicity, the long free paths of sound waves, any electrons' heat and a film's interfaces are left out.", "known_error": "It usually reads low, and it failed its check on films. For about 55 bulk oxide glasses at room temperature, it gave a median 0.8 of the measured value, and 0.65 to 1.1 for eight in ten. About a quarter of those were measured as diffusivities, which we multiplied by our own heat capacities. For 19 oxide and nitride films the median was 0.8 too, but that range was 0.5 to 1.6, and it predicted the changes between one laboratory's films no better than assuming none. In–Zn and In–Ga–Zn oxides read 0.45 to 0.75, and no oxide of Hf or Zr could be checked. Other temperatures are nearly unchecked, and the cold values can be much lower still, as Si₃N₄'s was at 100 K.", "cautions": ["Some of these results are doubtful; see the notes after them."], "at_300_k_w_per_m_k": 1.18, "along_x_y_and_z_at_300_k_w_per_m_k": [1.17, 1.12, 1.26], "by_temperature_w_per_m_k": {"100 K": 0.435, "150 K": 0.697, "200 K": 0.904, "250 K": 1.06, "300 K": 1.18, "400 K": 1.35, "500 K": 1.46, "600 K": 1.53}, "notes_on_the_results": {"cautions": ["In this cell, halving or doubling the Gaussian changes the value at 100 K by 14%."]}}, "dielectric_response": {"method": "Perturbation theory in r²SCAN+rVV10 by our DFT code, on a shifted 2×2×2 mesh, with the ions' part from the harmonic modes at Γ. One soft mode can dominate that part in a cell.", "known_error": "These weren't themselves checked against measurements. In 356 oxide cells both constants were a median 2% above those of a method in VASP, whose static constant erred by about 25% against measured oxides. That one was 1.6 to 1.8 times too high for five of nine films with much La or Zr, and only 0.4 to 0.6 of the four highest measured constants, those of Nb₂O₅, SrTa₂O₆, LaLuO₃ and a bismuth borate.", "electronic_dielectric_constant": 3.72, "static_dielectric_constant": 7.25, "mean_born_charges_e": {"B": 2.16, "N": -2.3, "O": -1.98, "Si": 3.24}}, "run_times": ["r²SCAN+rVV10 relaxation, perturbation theory with a field and Allen–Feldman sums in our DFT code (100 atoms): 306 s on 16 vCPUs (AMD EPYC)."]}